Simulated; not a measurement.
{"formula": "Sr4RhO6", "space_group": "R-3c", "property": "vacancy", "of": {"defect": "O vacancy", "charge": 0}, "method": {"name": "r²SCAN supercell, relaxed in a fixed cell", "program": "dft", "known_error": "In 25 pure metals the vacancy's energy was 0.3 eV from the measured one on average and up to 1.1 eV off, and O's in twelve oxides 0.8 eV and up to 1.9; no alloy or metallic compound was checked, and of magnetic compounds only two oxides, whose O vacancies were 0.3 and 0.9 eV too high."}, "notes": ["It is in a ferromagnetic supercell of 88 atoms that repeats every 11.9 Å.", "In the compound the chemical potential of O is at most its element's, and wherever it is lower, the vacancy costs less by as much.", "Only the neutral defect was calculated, though in a crystal with a gap a charged one may cost less.", "The remaining notes are on the crystal's structure and ground state.", "r²SCAN can choose the wrong magnetic order, or give one to a crystal that really has none."], "caution": "The crystal's structure or ground state is in some doubt; see the notes after the results.", "structure": {"cell": {"a": 9.725, "c": 11.852}, "sites": [["Sr", "6a", 0, 0, 0.25], ["Sr", "18e", 0.3677, 0, 0.25], ["Rh", "6b", 0, 0, 0], ["O", "36f", 0.0267, 0.1842, 0.4009]], "relaxed_in": "r²SCAN", "starting_structure": "a calculated one from the Materials Project"}, "values": {"formation_energy_with_its_atom_put_in_its_element_eV": 3.47, "the_same_with_no_atom_moved_eV": 4.21, "element_as": "O₂ molecules", "change_of_net_moment_muB": -2.0}, "ground_state": {"method": "r²SCAN", "program": "dft", "energy_above_hull_meV_per_atom": 0, "magnetic_order": "ferromagnetic", "kind_of_order_is_decided_in_this_method": false}, "notes_on_the_results": {"notes": ["A magnetic order or a slight distortion makes its O atoms unlike, and this is the cheapest that was calculated.", "Relaxing moves the nearest atom, Rh, by 0.03 Å outwards.", "The crystal's gap in r²SCAN is 0.11 eV, and the vacancy leaves 1.0 electrons in it, about 0.1 eV above the valence band.", "A learned potential (PET-OMat) gave DFT its first guesses, and found no other low minimum by pushing the atoms around this vacancy. Also relaxed: another O, 0.01 eV higher (its largest move is O's 0.24 Å and its highest filled level lies about 0.0 eV above the valence band); a third O, 0.07 eV higher (its largest move is O's 0.27 Å and its highest filled level lies about 0.1 eV above the valence band).", "The remaining notes are on the crystal's structure and ground state.", "The magnetic order is undecided, since the lowest states are too close to rank with confidence.", "A distortion to a lower symmetry strains the crystal by up to 0.8% and shifts atoms by up to 0.04 Å, which is averaged out in the structure that is given.", "Without a U, the gap in r²SCAN of a compound with moments on an open d shell can be several times too narrow.", "The ground state leaves out spin–orbit coupling, which is strong on Rh, and can change or remove the moments, and with them the order and any gap."]}, "run_times": {"this_property": ["The learned potential PET-OMat, relaxations of a supercell with a vacancy (87 atoms, 3 defect positions): 40 s on 16 vCPUs (Intel Xeon).", "r²SCAN relaxation in a fixed cell, 4 runs (8 k-points, spin-polarised): from 3.0 min (87 atoms, 6 steps) to 6.0 min (87 atoms, 14 steps) on 16 vCPUs (AMD EPYC), summing to 16 min.", "r²SCAN single point, 14 runs (spin-polarised): from 22 s (22 atoms, 144 k-points) to 8.3 min (87 atoms, 36 k-points) on 16 vCPUs (AMD EPYC), summing to 44 min.", "r²SCAN single point (22 atoms, 32 k-points, spin-polarised): 25 s on 4 vCPUs (AMD EPYC).", "Together these used 16 vCPU-hours.", "Its runs, timed or not, include those on the perfect crystal, but not any shared ones behind its element's energy."]}}